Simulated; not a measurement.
{"step": "HCl* + O* → OH* + Cl*", "face": "CoSi₂(111)", "about": "Part of a network of reactions for the thermal atomic layer deposition of CoSi2 on itself. The slab was cut from the crystal at rev-vdW-DF2's lattice (a = 5.349 Å), and is 10.7 Å thick, with its lowest 50% of atoms held and Si outermost. In rev-vdW-DF2 it had the lowest surface energy of 18 endings of 9 low-index faces that aren't polar, each in its smallest cell, at chemical potentials midway between those of the film's equilibria with its two neighbouring solids. In rev-vdW-DF2's tests of this slab with Cl, CO and an adatom, a finer k-mesh than the energies' moved an energy of adsorption by up to 0.02 eV (1.6%), a wider cell (where the site was the same) by 0.01 eV (1.2%), and more held layers by 0.09 eV (7.5%), where the percentages are of those energies' mean size.", "method": "Plane-wave PAW DFT in our DFT code. rev-vdW-DF2 made the structures and vibrations, from starts that learned potentials proposed, and r²SCAN+rVV10, optB88-vdW and RPBE are single points on those structures. optB88-vdW is close kin to rev-vdW-DF2, so their agreement shows little, and RPBE has no dispersion, so it binds large fragments too weakly. A star marks what is adsorbed. Each fragment is alone in its cell on a clean face, where a film that grows is crowded and rough. Energies are electronic, with no zero-point energy unless they say so. The slab is Co36Si72, with its lowest 54 atoms held, in a cell of 1.12 nm² by 27.5 Å, with a dipole correction. Its k-mesh is 2×2 shifted for structures and 3×3 shifted for energies, which are extrapolated from a Gaussian smearing of 0.2 eV. Each energy had a search for lower electronic states. rev-vdW-DF2's also tested for a magnet, and the other methods have spin only where it found one. Wavenumbers are with the slab held still, so by the reduced mass the stretch of a bond to one of its atoms is too low, by up to about half where that atom is much the lighter. Reactants and products are each at their lowest found, and apart, from runs that aren't among those timed here. Atoms count as bonded within 1.22 times the sum of their covalent radii plus 0.1 Å, and hollows of different stacking aren't told apart.", "search": "The learned potential PET-MAD began 18 scans and 40 guesses with the bonds half made, and refined the lowest, which it also tried at 24 other places. Another learned potential climbed from 32 copies of the lowest tops. DFT tried 2 of the lowest paths, and a lower one may exist. Moves between sites and conformers are taken to be faster than the step. One calculator jumped between all these structures, which is the likely cause of any warning on its trajectory's energy.", "known_errors": ["Against 15 barriers of small molecules on Ru, Rh, Ir and NiAl, derived from measurements (three are those of functionals that match molecular beams, one of them RPBE), the mean absolute error was 0.41 eV (46% of the mean size) in rev-vdW-DF2, 0.50 (55%) in r²SCAN+rVV10, 0.35 (39%) in optB88-vdW and 0.16 (18%) in RPBE. On average rev-vdW-DF2 put the 7 from the gas 0.56 eV (77%) too low, the 5 splittings on the surface 0.29 eV (31%) too low and the 3 recombinations 0.28 eV (22%) too high. In rev-vdW-DF2, 29 differences between them of over 0.2 eV (0.87 on average) were 58% off, and 86% had the right sign. So rev-vdW-DF2 missed our pass mark (0.2 eV and 25%, with differences under 50% off and 85% right in sign). RPBE met it. Trends between faces are barely tested. No measured case had a halogen, a precursor or a large ligand, or was on Mo or a silicide.", "A random 162 steps were searched again on PET-MAD alone, about three times as hard and from another seed. In rev-vdW-DF2 its top was over 0.1 eV lower (about 14% of a typical barrier) in 24, and that much higher in 11. Only 10 of the lower ones were converged saddles that lead to the products, and those were at most 0.5 eV lower.", "As a test of the program alone, VASP made r²SCAN+rVV10 single points on the same structures for 1099 steps of smaller fragments without spin. Its barriers differed from our DFT code's by a mean 0.004 eV (0.6% of their mean size), and by at most 0.03."], "outcome": "The top is a saddle that was converged on DFT's forces, with a negative curvature along its mode. DFT relaxations from its two sides gave the structures before and after it. Those could stop at 0.05 eV/Å, so either may be a shelf and no true minimum.", "top_above_the_reactants_eV": {"rev-vdW-DF2": 0.05, "r²SCAN+rVV10": 0.04, "optB88-vdW": 0.04, "RPBE": 0.04, "range": "0.01 eV, of values near zero (0.01 eV without RPBE)"}, "reaction_energy_eV": {"rev-vdW-DF2": -1.29, "r²SCAN+rVV10": -1.58, "optB88-vdW": -1.23, "RPBE": -1.12, "range": "0.46 eV, 35% of their mean size (0.35 eV without RPBE)", "signs": "agree"}, "rates": {"about": "By transition-state theory, at kT/h over the highest in free energy of the top and the two sides, with no tunnelling, diffusion or count of equivalent paths. Where two fragments meet, a constant is per site, and is to be multiplied by both coverages. The adsorbate's atoms vibrate harmonically on a rigid slab, with imaginary modes and those under 50 cm⁻¹ raised to that, which understates the entropy of what is loosely bound.", "°C": [200, 300, 400], "forward": {"rev-vdW-DF2_zero_point_change_to_the_top_eV": -0.01, "rev-vdW-DF2_prefactor_over_the_top_at_300_°C_per_s": "9.8e+12", "log10_rate_constant_per_s": {"rev-vdW-DF2": [12.5, 12.6, 12.7], "r²SCAN+rVV10": [12.7, 12.7, 12.8], "optB88-vdW": [12.6, 12.7, 12.8], "RPBE": [12.7, 12.8, 12.8], "range": [0.2, 0.2, 0.1], "range_without_RPBE": [0.2, 0.1, 0.1]}}, "backward": {"rev-vdW-DF2_zero_point_change_to_the_top_eV": -0.1, "rev-vdW-DF2_prefactor_over_the_top_at_300_°C_per_s": "3.3e+13", "log10_rate_constant_per_s": {"rev-vdW-DF2": [0.2, 2.6, 4.2], "r²SCAN+rVV10": [-2.7, 0.2, 2.2], "optB88-vdW": [1.0, 3.2, 4.8], "RPBE": [2.3, 4.3, 5.7], "range": [5.0, 4.1, 3.5], "range_without_RPBE": [3.7, 3.0, 2.6]}}}, "in_rev-vdW-DF2": {"apart": {"HCl*": "no bond to the slab", "O*": "O to 1 Co and 1 Si", "Cl*": "Cl to 1 Co and 1 Si", "OH*": "O to 1 Si"}, "along_the_path": {"before": {"eV_against_the_top_on_the_structures_mesh": -0.03, "parting_Cl1–H2_Å": 1.31, "forming_H2–O3_Å": 3.98, "bonded": "O to 1 Co and 1 Si"}, "top": {"eV_against_the_top_on_the_structures_mesh": 0.0, "parting_Cl1–H2_Å": 1.3, "forming_H2–O3_Å": 3.1, "bonded": "O to 1 Co and 1 Si"}, "after": {"eV_against_the_top_on_the_structures_mesh": -1.53, "parting_Cl1–H2_Å": 2.28, "forming_H2–O3_Å": 0.99, "bonded": "Cl to 1 Si; O to 1 Co and 1 Si"}}, "at_the_top": {"bonds_to_the_slab_Å": {"O3–Si(s)": [1.62], "O3–Co(s)": [1.96]}, "own_bonds_Å": {"Cl1–H2": 1.3}, "bader_charge_e": -1.36, "bader_charges_e": {"Cl1": -0.3, "H2": 0.26, "O3": -1.33}, "work_function_eV": {"clean": 5.15, "with_it": 5.62}, "d_band_centre_of_the_bonded_atoms_when_clean_eV": -1.26, "largest_move_of_a_slab_atom_Å": 0.22, "wavenumbers_cm-1": "217i 12i 15 48 173 187 349 711 2725", "structure_Å": "Cl1 0.00 0.00 3.45; H2 -0.39 -0.43 2.28; O3 0.53 -3.15 1.14; Co(s) 1.46 -2.66 -0.51; Si(s) -0.58 -3.84 0.18"}}, "run_times": ["a search for a fragment's poses with the learned potential PET-MAD (110 atoms): 267 s on 16 vCPUs (AMD EPYC).", "a search for a step's saddles with the learned potential PET-MAD (111 atoms): 3,459 s on 16 vCPUs (AMD EPYC).", "rev-vdW-DF2 search for a saddle and its ends in our DFT code, with the learned potential PET-MAD choosing the steps, 2 runs (111 atoms): 201 to 938 s each on 16 vCPUs (AMD EPYC).", "rev-vdW-DF2 relaxation of a slab in our DFT code (108 atoms): 32 s on 16 vCPUs (AMD EPYC).", "rev-vdW-DF2 single point on a slab in our DFT code, with a search for lower electronic states, 3 runs (108 to 111 atoms): 19 to 338 s each on 16 vCPUs (AMD EPYC).", "r²SCAN+rVV10 single point on a slab in our DFT code, with a search for lower electronic states, 2 runs (108 to 111 atoms): 115 to 223 s each on 16 vCPUs (AMD EPYC).", "optB88-vdW single point on a slab in our DFT code, with a search for lower electronic states, 2 runs (108 to 111 atoms): 45 to 69 s each on 16 vCPUs (AMD EPYC).", "RPBE single point on a slab in our DFT code, with a search for lower electronic states, 2 runs (108 to 111 atoms): 34 to 73 s each on 16 vCPUs (AMD EPYC).", "searches for saddles and their ends with a learned potential, and not DFT (111 atoms): 15 s on one shared H100.", "rev-vdW-DF2 force constants of an adsorbate by finite differences in our DFT code (111 atoms): 349 s on 16 vCPUs (AMD EPYC)."]}